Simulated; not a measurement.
{"molecule": "RuCl2(NH2)", "what": "The cross section and rate for the ionisation of amidodichlororuthenium by electrons, with its polarisability, in the gas", "formula": "H2Cl2NRu", "ligands": {"NH2": "amido"}, "about": "Each species is calculated as one molecule in vacuum, in its lowest form found. Molecules are chosen to fill series, and some have never been made.", "series": ["The ions of MCl2(NH2), in the gas", "The ions of RuCl2X, in the gas", "The ions of RuClₙ(NH2), in the gas", "The ions of RuCl₃₋ₙ(NH2)ₙ, in the gas"], "method": {"structure": "The lowest form found of the neutral, a doublet, from starts that the learned potential OrbMol-v2 proposed. It was relaxed in ωB97X-D3(BJ), in PySCF.", "cross_section": "The binary-encounter-Bethe (BEB) model of Kim and Rudd (Phys. Rev. A 50, 3954), a formula with no fitted constant, on the binding and kinetic energies of Hartree–Fock orbitals from PySCF 2.15.1. Those are in def2-TZVP. The level with the largest share (84%) of the orbital that ωB97X-D3(BJ)'s ion lacks is moved to ωB97M-V's vertical ionisation energy, as is any that lies above that, and the others keep Hartree–Fock's energies, which are often too deep. The rates depend strongly on those levels, so they're rougher than the peak. It's the total over all the ions that a collision gives, but leaves out excitation followed by autoionisation. Orbitals of like energies are listed together. Atoms beyond Ne have that basis uncontracted, and SBKJC core potentials, after Huo and Kim (Chem. Phys. Lett. 319, 576). Ionisation from those cores is left out.", "on_G₀W₀'s_levels": "The same sum, on ωB97X-D3(BJ)'s orbitals in that basis, with their binding energies from PySCF's G₀W₀ (density-fitted, by analytic continuation), and with no level moved. Each estimates a band of the photoelectron spectrum, without spin–orbit coupling, though beyond about 20 eV a real band often breaks up into satellites. Levels that DFT puts deeper than 40 eV only keep DFT's energies, and are marked so. A level's make-up is Löwdin's, in the free atoms' orbitals. Each spin has levels of its own, which only roughly stand for the ion's multiplets.", "dipole_and_polarisability": "ωB97M-V without its VV10 term, in PySCF, with all electrons in x2c-TZVPPall and diffuse functions. The polarisability is the electronic part alone, from the dipole in small static fields."}, "checks_against_measurements": ["On 1 measured peak cross section of a transition metal's compound, BEB on Hartree–Fock's levels is off by 0.30 Å² (2.0%), but that is too few to judge. BEB on G₀W₀'s levels is off by 9.7%.", "The rates, and the cross sections away from the peak, aren't checked.", "On 23 measured first photoelectron bands of transition metals' compounds (mostly closed shells), G₀W₀ is off by a mean of 0.25 eV (2.6%) and at most 0.7 eV, which passes the limit of 5% that was set beforehand. Their deeper levels aren't checked.", "On 16 measured polarisabilities (of hydrides, halides, three metallocenes and OsO4), ωB97M-V is off by a mean of 0.31 Å³ (3.6%), which passes the limit of 6% that was set beforehand, as do its trends. It had no case like this one, so this counts as unchecked."], "doubts": ["Some of these results are doubtful; see the notes after them."], "vertical_ionisation_energy_eV": {"ωB97M-V": 8.87, "PBE0-D3(BJ)": 8.59, "r²SCAN-D4": 8.32, "B2GP-PLYP-D3(BJ)": 8.86, "CCSD(T)": 8.66}, "Hartree–Fock_orbitals_[binding_eV,kinetic_eV,electrons]": [[10.7, 46.6, 1, "moved to the ionisation energy"], [10.8, 43.4, 1], [11.3, 31.5, 1], [11.7, 44.3, 2], [11.9, 26.3, 1], [11.9, 37.2, 1], [12.5, 26.1, 1], [12.6, 22.8, 2], [13.0, 31.8, 1], [13.6, 49.7, 1], [14.0, 55.9, 1], [14.1, 26.8, 1], [14.5, 48.6, 1], [14.9, 37.4, 2], [14.9, 51.6, 1], [15.5, 46.8, 1], [17.5, 49.7, 2], [20.0, 37.3, 2], [28.8, 15.8, 4], [32.0, 52.6, 2], [61.0, 60.6, 2], [62.9, 59.8, 2], [63.8, 60.2, 2], [89.2, 37.5, 1], [91.0, 37.3, 1], [425.2, 601.9, 2]], "BEB_cross_section_Å²": {"10 eV": 0.0779, "12 eV": 0.334, "15 eV": 1.8, "20 eV": 4.82, "30 eV": 8.94, "50 eV": 12.4, "70 eV": 13.2, "100 eV": 12.9, "200 eV": 10.4, "500 eV": 6.16, "1000 eV": 3.75}, "its_peak": {"eV": 76, "Å²": 13.2}, "BEB_rate_coefficient_for_Maxwellian_electrons_m³_per_s": {"kT = 2 eV": {"value": 2.8e-16, "with_the_methods'_highest_and_lowest_ionisation_energies": [2.8e-16, 3.3e-16]}, "kT = 3 eV": {"value": 2.5e-15, "with_the_methods'_highest_and_lowest_ionisation_energies": [2.5e-15, 2.6e-15]}, "kT = 5 eV": {"value": 1.7e-14, "with_the_methods'_highest_and_lowest_ionisation_energies": [1.7e-14, 1.7e-14]}, "kT = 10 eV": {"value": 9e-14, "with_the_methods'_highest_and_lowest_ionisation_energies": [9e-14, 9.2e-14]}}, "on_G₀W₀'s_levels": {"G₀W₀_levels_[binding_eV,kinetic_eV,electrons,make-up]": [[8.8, 55.5, 1, "55% Ru 4d, 45% Cl 3p"], [9.1, 53.5, 1, "50% Ru 4d, 49% Cl 3p"], [9.5, 59.9, 1, "69% Ru 4d, 26% Cl 3p"], [9.8, 55.0, 2, "64% Ru 4d, 26% Cl 3p"], [11.0, 29.7, 2, "75% Cl 3p, 24% N 2p"], [11.8, 23.6, 2, "92% Cl 3p"], [11.8, 30.6, 3, "69% Cl 3p, 21% N 2p"], [11.9, 34.6, 1, "67% Cl 3p, 31% Ru 4d"], [12.3, 38.3, 2, "53% Cl 3p, 46% Ru 4d"], [13.2, 29.0, 1, "75% Cl 3p"], [13.5, 36.8, 1, "60% Cl 3p, 34% Ru 4d"], [13.6, 40.2, 2, "38% Ru 4d, 35% Cl 3p"], [15.7, 51.6, 2, "58% N 2p, 29% Ru 4d"], [18.2, 37.5, 2, "64% N 2p, 28% H 1s"], [24.3, 16.0, 4, "92% Cl 3s"], [27.7, 53.4, 2, "64% N 2s, 28% H 1s"], [53.2, 60.9, 1, "100% Ru 4p", "DFT's"], [55.0, 60.3, 4, "99% Ru 4p", "DFT's"], [55.7, 60.1, 1, "98% Ru 4p", "DFT's"], [78.3, 37.5, 2, "97% Ru 4s", "DFT's"], [393.9, 601.4, 2, "100% N 1s", "DFT's"]], "BEB_cross_section_Å²": {"10 eV": 0.167, "12 eV": 0.884, "15 eV": 3.21, "20 eV": 6.87, "30 eV": 11.6, "50 eV": 15.2, "70 eV": 15.9, "100 eV": 15.4, "200 eV": 12.2, "500 eV": 7.14, "1000 eV": 4.32}, "its_peak": {"eV": 72, "Å²": 15.9}, "BEB_rate_coefficient_for_Maxwellian_electrons_m³_per_s": {"kT = 2 eV": 5.3e-16, "kT = 3 eV": 4.1e-15, "kT = 5 eV": 2.5e-14, "kT = 10 eV": 1.2e-13}, "agreement": "Its first level, at 8.80 eV, is within 1% of ωB97M-V's vertical ionisation energy without its spin–orbit shift. Its peak is 21% above that on Hartree–Fock's levels, and its rate at kT = 3 eV is 67% above theirs."}, "in_ωB97M-V": {"dipole_moment_D": 4.19, "mean_polarisability_Å³": 11.7}, "atoms_in_ωB97X-D3(BJ)_Å": "Ru 0.000 0.000 0.000; Cl 0.608 -2.112 -0.224; Cl 1.147 1.757 -0.693; N -1.569 0.318 0.820; H -1.654 0.451 1.821; H -2.451 0.381 0.324", "notes_on_the_results": {"doubts": ["In the reference determinant of B2GP-PLYP-D3(BJ), RuCl2(NH2)⁺ at the neutral's structure is a mixture of spins (⟨S²⟩ is 2.34, against 2.00 for a pure triplet), which makes B2GP-PLYP-D3(BJ) less sure."]}, "run_times": ["ωB97X-D3(BJ) relaxations of a neutral species, with its vibrations, and its single points in four functionals and with spin–orbit coupling, and its ions at that structure, its Hartree–Fock orbitals and its dipole in small fields, in PySCF (6 atoms): 1,035 s on 4 vCPUs (Intel Xeon).", "ωB97X-D3(BJ) single points of a neutral and its cation, with the neutral's Hartree–Fock orbitals and G0W0 levels, in PySCF (6 atoms): 57 s on 4 vCPUs (Intel Xeon)."]}